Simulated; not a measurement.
{"formula": "Cs2Li2CdCl6", "space_group": "C2/m", "property": "relaxed structure and formation energy", "method": {"name": "r²SCAN+rVV10", "program": "dft"}, "notes": ["A learned potential took the relaxation's first steps, and DFT finished it. No distortion of lower symmetry was looked for, except any that an order of spins or orbitals brings, so the crystal may be unstable against one.", "The hull is built from a list of measured and predicted phases of these elements, in the same method. Most of those were relaxed by a learned potential and then loosely by DFT, which in a few left the potential's cell as it was.", "A label such as Cl1 counts that element's sites, in the structure's order.", "The formation energy is relative to bcc Cs, bcc Li, hcp Cd and Cl₂ molecules.", "Our list of phases has no other structure of this formula, so none was compared.", "The gap of a halide in r²SCAN+rVV10 is typically 25 to 35% too narrow, by our tests."], "structure": {"cell": {"a": 12.863, "b": 7.32, "c": 7.451, "beta": 117.68}, "sites": [["Cs", "4i", 0.2237, 0, 0.6865], ["Li", "4i", 0.4212, 0, 0.2471], ["Cd", "2a", 0, 0, 0], ["Cl", "4i", 0.2334, 0, 0.1779], ["Cl", "8j", 0.0211, 0.245, 0.2692]], "relaxed_in": "r²SCAN+rVV10", "before_relaxation": {"source": "a calculated one from the Alexandria database", "space_group": "C2/m", "cell": {"a": 12.99, "b": 7.466, "c": 7.726, "beta": 115.59}, "sites": [["Cs", "4i", 0.2146, 0, 0.6733], ["Li", "4i", 0.419, 0, 0.2229], ["Cd", "2a", 0, 0, 0], ["Cl", "4i", 0.2314, 0, 0.1537], ["Cl", "8j", 0.023, 0.2445, 0.2642]]}}, "values": {"formation_energy_eV_per_atom": -1.989, "energy_above_hull_meV_per_atom": 61, "cohesive_energy_eV_per_atom": 3.26, "band_gap_eV": 4.46, "gap_is_direct": true, "least_direct_gap_eV": 4.46, "density_g_per_cm3": 3.23, "volume_Å3_per_atom": 28.24, "magnetic_order": "none", "dimensions_of_bonding": 3, "is_polar": false, "nearest_neighbours_Å": {"Li–Cl": 2.22, "Cd–Cl": 2.61, "Cs–Cl": 3.49}, "neighbours": {"Cs": "10 Cl at 3.49 to 3.85 Å and 1 Li at 3.75 Å", "Li": "3 Cl (1 at 2.22 and 2 at 2.23 Å) [LiCl₃ trigonal plane]", "Cd": "6 Cl (4 at 2.61 and 2 at 2.66 Å) [CdCl₆ octahedron, angles 86 to 94°]", "Cl1": "1 Li at 2.22 Å, 1 Cd at 2.66 Å and 4 Cs (1 at 3.61, 2 at 3.77 and 1 at 3.85 Å)", "Cl2": "1 Li at 2.23 Å, 1 Cd at 2.61 Å and 3 Cs (1 at 3.49, 1 at 3.66 and 1 at 3.77 Å)"}, "shortest_distances_of_other_pairs_Å": {"Li–Li": 3.35}, "lowest_mixture_of_other_formulas": [{"formula": "Cs2CdCl4", "space_group": "I4/mmm", "share_of_atoms": 0.636, "formation_energy_eV_per_atom": -2.007}, {"formula": "LiCl", "space_group": "Fm-3m", "share_of_atoms": 0.364, "formation_energy_eV_per_atom": -2.126, "structure_is_from": "the Materials Project"}], "energy_above_that_mixture_meV_per_atom": 61}, "notes_on_the_results": {"notes": ["Through its 3 Cl, Li shares corners with 3 Cd. Through its 6 Cl, Cd shares corners with 6 Li. That count leaves out Cs.", "No moments survive from a start with parallel spins.", "The band gap is direct, at Γ. The valence bands are as high at the zone-boundary point k = (1, 0, 0), to within 0.01 eV. Here k is in the reciprocal axes of the conventional cell."], "on_the_method": {"known_error": "On compounds with a large volume per atom in our tests, it missed measured formation enthalpies by 0.06 eV per atom and volumes by 1.7% on average. Its competing phases and elements may have used any of our builds. Put on one zero, their energies agreed within 0.13 meV per atom in nine of ten, but about one magnetic run in fifty ended in another state."}}, "run_times": {"relaxation_and_ground_state": ["The learned potential PET-MAD, first guess at the structure, which DFT may not use (11 atoms): 16 s on 4 vCPUs (Intel Xeon).", "r²SCAN+rVV10 single point (11 atoms, 3×3×3 k-mesh, spin-polarised): 17 s on 4 vCPUs (Intel Xeon).", "r²SCAN+rVV10 single point (11 atoms, 120 k-points): 8 s on 16 vCPUs (Intel Xeon).", "r²SCAN+rVV10 relaxation (11 atoms, 3×3×3 k-mesh, 6 steps): 39 s on 16 vCPUs (Intel Xeon).", "r²SCAN+rVV10 single point with band energies (11 atoms, 30 k-points, bands at 75 k-points): 7 s on 16 vCPUs (Intel Xeon).", "r²SCAN+rVV10 single point with band energies (11 atoms, 30 k-points, bands at 10 k-points): 12 s on 4 vCPUs (Intel Xeon).", "Together these used 17 vCPU-minutes."]}}